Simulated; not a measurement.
{"formula": "ZnSc2O4", "space_group": "Fd-3m", "property": "point defect", "of": {"defect": "Zn on Sc's site"}, "method": {"name": "DD-RSH-CAM supercell at one k-point, with the atoms held where r²SCAN left them after a search in PBEsol, and corrected for its size", "program": "VASP 6.6.1, with our DFT code for the band gap and the permittivities, and pydefect 0.10.1 for the correction", "known_error": "This sort of defect wasn't checked systematically, but donors' levels deeper than 0.1 eV were 0.4 eV from measured ones on average, and anion vacancies' 0.2 eV."}, "notes": ["Charges from +1 to −1 were calculated, in a supercell of 84 atoms whose images lie 10.7 Å apart. There, at one mean-value k-point, away from Γ, VASP relaxed nine defect structures with PBEsol, and then, with r²SCAN, the best at each charge that the defect held. A relaxation stops, often at its first step in the second functional, once it is predicted to gain under 4 meV more in the first or 8 meV in the second, and that gain is counted. One that runs out of steps may have up to 50 meV left. The size correction (after Kumagai and Oba) uses a static permittivity of 15.5.", "VASP then ran DD-RSH-CAM on four of the defect's structures and on the perfect cell, with the atoms held. Those are the states that were stable in r²SCAN or might become so, and the hybrid hasn't tested any other charge. The valence-band top is the perfect cell's highest level, moved by r²SCAN's step from its k-point to the true top, and the gap of 6.4 eV is DD-RSH-CAM's by our DFT code. DD-RSH-CAM's share of exact exchange falls from 100% at short range to 24% at long range, which is the inverse of the crystal's electronic permittivity, and is half way between at 0.3 Å.", "This Zn has no valence electron left to give once the defect's charge is −1, so at +1 the further holes are on the host's atoms. Only the nearest neighbours are listed, so longer bonds may be left out.", "In our tests on nine oxides of Zn, Cd or main-group metals, DD-RSH-CAM's gap was always wider than the measured one, by 0.7 eV on average. So this gap may be too wide, and levels may lie nearer one edge or both than is given.", "The remaining notes are on the crystal's structure and ground state.", "The gap in r²SCAN is typically 20 to 30% too narrow, by our tests."], "caution": "Some of these results are doubtful; see the notes after them.", "structure": {"origin_choice": 2, "cell": {"a": 8.727}, "sites": [["Zn", "8a", 0.125, 0.125, 0.125], ["Sc", "16d", 0.5, 0.5, 0.5], ["O", "32e", 0.2587, 0.2587, 0.2587]], "relaxed_in": "r²SCAN", "starting_structure": "a calculated one from the Open Quantum Materials Database"}, "values": {"host_band_gap_eV": 6.41, "stable_charges": [1, -1], "further_charges_may_be_stable": true, "transition_levels": [{"charges": "+1/-1", "above_valence_band_eV": 1.33, "below_conduction_band_eV": 5.08}]}, "ground_state": {"method": "r²SCAN", "program": "our DFT code", "energy_above_hull_meV_per_atom": 41, "magnetic_order": "none"}, "notes_on_the_results": {"notes": ["As the Fermi level rises through the gap, the defect's charge goes from +1 to −1. (+1/−1) lies 1.33 eV above the valence-band top and 5.08 eV below the conduction-band bottom. It takes more than one electron at once, but there the charge 0 lies 0.02 eV higher, so near that a negative U isn't shown.", "Counting from the valence-band top, the study from r²SCAN's energies, in HSE06's gap of 4.9 eV, has (0/−1) at 1.20 eV. That puts (0/−1) 3.68 eV below HSE06's conduction-band bottom. That study's energy at a charge of 0 isn't plain r²SCAN's, whose self-interaction tends to spread a carrier. The trapped hole's energy is taken from its orbital, as calculated in the same structure without that carrier.", "At a charge of −1, it has 6 O at 2.15 Å, where Sc had 6 O at 2.11 Å. At a charge of +1, it has 5 O at 1.95 to 2.09 Å, where Sc had 6 O at 2.11 Å (of which 1 O is now 2.85 Å away), and lies 0.8 Å off the site, and two O have formed a bond of 1.56 Å.", "At a charge of +1, DD-RSH-CAM leaves a force of 0.9 eV/Å, net of any in the perfect cell, on an atom, so that state might gain up to some tenths of an eV by relaxing. With self-interaction taken out, the study in r²SCAN traps a hole 1.20 eV from the valence-band top, at a charge of 0. Methods can differ by half an eV or more on such a carrier, even on one structure.", "No starting structure put a second hole into the first one's distortion, so a state with two may lie lower than any here, which would deepen its level or add one."]}, "run_times": {"this_property": ["Our DFT code, r²SCAN DFPT permittivity and Born charges with their ground state (14 atoms, 4×4×4 k-mesh, further k-points of its own for the field's response): 38 s on 4 vCPUs (AMD EPYC 7R43).", "Our DFT code, RPA@r²SCAN dielectric matrix at one q-point with its ground state (14 atoms, 4 k-points, 693 empty bands, 150 eV screening cutoff): 6 s on 16 vCPUs (AMD EPYC).", "Our DFT code, DD-RSH-CAM single point (14 atoms, 3×3×3 k-mesh): 6 s on 16 vCPUs (Intel Xeon 6975P-C).", "Our DFT code, r²SCAN single point (14 atoms, 4×4×4 k-mesh): 3 s on 4 vCPUs (AMD EPYC 9R45).", "Our DFT code, HSE06 single point (14 atoms, 3×3×3 k-mesh): 9 s on 16 vCPUs (AMD EPYC).", "Our DFT code, r²SCAN single point with band energies (14 atoms, 5×5×5 k-mesh, bands at 4 k-points): 6 s on 4 vCPUs (Intel Xeon Platinum 8375C).", "Our DFT code, r²SCAN DFPT Γ-point phonons, permittivity and Born charges with their ground state (14 atoms, 4×4×4 k-mesh, further k-points of its own for the field's response): 87 s on 4 vCPUs (Intel Xeon Platinum 8375C).", "pydefect, finite-size charge corrections, 16 runs: 2 to 4 s each on 4 vCPUs (AMD EPYC), summing to 38 s.", "Its runs, timed or not, include those on the perfect crystal, and the semilocal search for the defect's structures."]}}